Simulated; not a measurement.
{"step": "Sc(Me-amd)3* → Sc(CH3NC(CH3)NCH2)(Me-amd)2* + H*", "abbreviations": {"Me-amd": "N,N'-dimethylacetamidinate, C4H9N2"}, "face": "ScSi(010)", "about": "Part of a network of reactions for the thermal atomic layer deposition of ScSi on itself. The slab was cut from the crystal at rev-vdW-DF2's lattice (a = 3.975, b = 9.870, c = 3.658 Å), and is 7.6 Å thick, with its lowest 50% of atoms held and Sc and Si outermost. In rev-vdW-DF2 it had the lowest surface energy of 26 endings of 9 low-index faces that aren't polar, each in its smallest cell, at chemical potentials midway between those of the film's equilibria with its two neighbouring solids. In rev-vdW-DF2's tests of this slab with Cl, CO and an adatom, a finer k-mesh than the energies' moved an energy of adsorption by up to 0.01 eV (0.6%), a wider cell (where the site was the same) by 0.007 eV (0.3%), and more held layers by 0.02 eV (1.1%), where the percentages are of those energies' mean size. Its low work function can bring the program's warning of density in the vacuum, but 7.5 Å more vacuum moved the energies of HN(CH₃)₂, CH₃ and Br by at most 0.001 eV (0.1% of their binding).", "method": "Plane-wave PAW DFT in our DFT code. rev-vdW-DF2 made the structures and vibrations, from starts that learned potentials proposed, and r²SCAN+rVV10, optB88-vdW and RPBE are single points on those structures. optB88-vdW is close kin to rev-vdW-DF2, so their agreement shows little, and RPBE has no dispersion, so it binds large fragments too weakly. A star marks what is adsorbed. Each fragment is alone in its cell on a clean face, where a film that grows is crowded and rough. Energies are electronic, with no zero-point energy unless they say so. The slab is Sc44Si44, with its lowest 44 atoms held, in a cell of 1.60 nm² by 27.5 Å, with a dipole correction. Its k-mesh is 2×2 shifted for structures and 2×2 shifted for energies, which are extrapolated from a Gaussian smearing of 0.2 eV. Each energy had a search for lower electronic states. rev-vdW-DF2's also tested for a magnet, and the other methods have spin only where it found one. Wavenumbers are with the slab held still, so by the reduced mass the stretch of a bond to one of its atoms is too low, by up to about half where that atom is much the lighter. Reactants and products are each at their lowest found, and apart, from runs that aren't among those timed here. For a metal complex that any cycle doses, a whole silane, H2, O2, O3 and N2O, that is only among the forms in which it lands from the gas. Free molecules and solids were relaxed in rev-vdW-DF2 too, in cells and meshes of their own, and each method has one cutoff for them and the slab. Atoms count as bonded within 1.22 times the sum of their covalent radii plus 0.1 Å, and hollows of different stacking aren't told apart.", "search": "The learned potential PET-MAD began 18 scans and 40 guesses with the bonds half made, and refined the lowest, which it also tried at 24 other places. Another learned potential climbed from 32 copies of the lowest tops. DFT tried 2 of the lowest paths, and a lower one may exist. Moves between sites and conformers are taken to be faster than the step. One calculator jumped between all these structures, which is the likely cause of any warning on its trajectory's energy.", "known_errors": ["Against 15 barriers of small molecules on Ru, Rh, Ir and NiAl, derived from measurements (three are those of functionals that match molecular beams, one of them RPBE), the mean absolute error was 0.41 eV (46% of the mean size) in rev-vdW-DF2, 0.50 (55%) in r²SCAN+rVV10, 0.35 (39%) in optB88-vdW and 0.16 (18%) in RPBE. On average rev-vdW-DF2 put the 7 from the gas 0.56 eV (77%) too low, the 5 splittings on the surface 0.29 eV (31%) too low and the 3 recombinations 0.28 eV (22%) too high. In rev-vdW-DF2, 29 differences between them of over 0.2 eV (0.87 on average) were 58% off, and 86% had the right sign. So rev-vdW-DF2 missed our pass mark (0.2 eV and 25%, with differences under 50% off and 85% right in sign). RPBE met it. Trends between faces are barely tested. No measured case had a halogen, a precursor or a large ligand, or was on Mo or a silicide.", "In all 26 whole reactions that were checked against tabulated enthalpies (of metal halides, carbonyls and RuO₄), all four methods put the way from the gaseous precursor to the film too far uphill, by a mean 1.6 to 1.9 eV a molecule (47% to 57% of the mean size). Their spread doesn't show this error, and how it's shared among the steps is unknown.", "A random 162 steps were searched again on PET-MAD alone, about three times as hard and from another seed. In rev-vdW-DF2 its top was over 0.1 eV lower (about 14% of a typical barrier) in 24, and that much higher in 11. Only 10 of the lower ones were converged saddles that lead to the products, and those were at most 0.5 eV lower.", "As a test of the program alone, VASP made r²SCAN+rVV10 single points on the same structures for 1099 steps of smaller fragments without spin. Its barriers differed from our DFT code's by a mean 0.004 eV (0.6% of their mean size), and by at most 0.03."], "outcome": "The top is a saddle that was converged on DFT's forces, with a negative curvature along its mode. DFT relaxations from its two sides gave the structures before and after it. Those could stop at 0.05 eV/Å, so either may be a shelf and no true minimum.", "top_above_the_reactants_eV": {"rev-vdW-DF2": 1.11, "r²SCAN+rVV10": 1.21, "optB88-vdW": 1.13, "RPBE": 1.17, "range": "0.10 eV, 9% of their mean size (0.10 eV without RPBE)"}, "top_above_the_free_molecule_eV": {"rev-vdW-DF2": -2.95, "r²SCAN+rVV10": -3.01, "optB88-vdW": -3.18, "RPBE": 0.3, "range": "3.48 eV, 147% of their mean size (0.23 eV without RPBE)", "signs": "differ, but only by RPBE's"}, "reaction_energy_eV": {"rev-vdW-DF2": 0.03, "r²SCAN+rVV10": 0.01, "optB88-vdW": -0.02, "RPBE": 0.03, "range": "0.05 eV, of values near zero (0.05 eV without RPBE)", "signs": "too near zero to tell"}, "rates": {"about": "By transition-state theory, at kT/h over the highest in free energy of the top and the two sides, with no tunnelling, diffusion or count of equivalent paths. Where two fragments meet, a constant is per site, and is to be multiplied by both coverages. The adsorbate's atoms vibrate harmonically on a rigid slab, with imaginary modes and those under 50 cm⁻¹ raised to that, which understates the entropy of what is loosely bound.", "°C": [200, 300, 400], "forward": {"rev-vdW-DF2_zero_point_change_to_the_top_eV": -0.23, "rev-vdW-DF2_prefactor_over_the_top_at_300_°C_per_s": "1.9e+13", "log10_rate_constant_per_s": {"rev-vdW-DF2": [3.8, 5.6, 6.8], "r²SCAN+rVV10": [2.7, 4.6, 6.0], "optB88-vdW": [3.6, 5.4, 6.6], "RPBE": [3.2, 5.0, 6.3], "range": [1.1, 1.0, 0.8], "range_without_RPBE": [1.1, 1.0, 0.8]}}, "backward": {"rev-vdW-DF2_zero_point_change_to_the_top_eV": -0.04, "rev-vdW-DF2_prefactor_over_the_top_at_300_°C_per_s": "2.3e+13", "log10_rate_constant_per_s": {"rev-vdW-DF2": [2.2, 4.2, 5.6], "r²SCAN+rVV10": [0.9, 3.1, 4.7], "optB88-vdW": [1.4, 3.5, 5.0], "RPBE": [1.5, 3.6, 5.1], "range": [1.3, 1.1, 0.9], "range_without_RPBE": [1.3, 1.1, 0.9]}}, "from_the_gas": {"about": "Of an ideal gas that is trapped at every collision, and then either leaves or takes this step, on 15 sites a nm².", "collisions_per_site_and_s_at_10_Pa": [4700.0, 4200.0, 3900.0], "log10_chance_per_collision": {"rev-vdW-DF2": [0.0, 0.0, 0.0], "r²SCAN+rVV10": [0.0, 0.0, 0.0], "optB88-vdW": [0.0, 0.0, 0.0], "RPBE": [-11.5, -11.2, -10.9], "range": [11.5, 11.2, 10.9], "range_without_RPBE": [0.0, 0.0, 0.0]}}}, "in_rev-vdW-DF2": {"apart": {"Sc(Me-amd)3*": "Sc to 4 Sc and 1 Si; N to 1 Sc (×4)", "Sc(CH3NC(CH3)NCH2)(Me-amd)2*": "Sc to 4 Sc and 1 Si; C to 1 Sc; N to 1 Sc (×4)", "H*": "H to 2 Sc"}, "along_the_path": {"before": {"eV_against_the_top_on_the_structures_mesh": -1.08, "parting_C17–H20_Å": 1.1, "bonded": "Sc to 4 Sc and 1 Si; N to 1 Sc (×4)"}, "top": {"eV_against_the_top_on_the_structures_mesh": 0.0, "parting_C17–H20_Å": 1.72, "bonded": "Sc to 2 Sc and 1 Si; N to 1 Sc (×4); C to 1 Sc; H to 2 Sc"}, "after": {"eV_against_the_top_on_the_structures_mesh": -0.44, "parting_C17–H20_Å": 2.57, "bonded": "Sc to 2 Sc and 1 Si; N to 1 Sc (×3); C to 1 Sc; H to 2 Sc"}}, "at_the_top": {"bonds_to_the_slab_Å": {"Sc1–Si(s)": [2.88], "Sc1–Sc(s)": [3.35, 3.35], "N6–Sc(s)": [2.28], "N12–Sc(s)": [2.33], "C17–Sc(s)": [2.46], "H20–Sc(s)": [1.96, 2.23], "N21–Sc(s)": [2.32], "N27–Sc(s)": [2.23]}, "own_bonds_Å": {"Sc1–N6": 2.42, "C2–N6": 1.47, "Sc1–C7": 2.62, "N6–C7": 1.35, "C7–C8": 1.5, "Sc1–N12": 2.35, "C7–N12": 1.34, "N12–C13": 1.46, "Sc1–N21": 2.25, "C17–N21": 1.4, "Sc1–C22": 2.61, "N21–C22": 1.35, "C22–C23": 1.49, "Sc1–N27": 2.35, "C22–N27": 1.37, "N27–C28": 1.46, "Sc1–N36": 2.27, "C32–N36": 1.44, "Sc1–C37": 2.67, "N36–C37": 1.33, "C37–C38": 1.51, "Sc1–N42": 2.23, "C37–N42": 1.34, "N42–C43": 1.45}, "bader_charge_e": -1.18, "bader_charges_e": {"Sc1": 1.79, "C2": 0.29, "N6": -1.23, "C7": 0.95, "C8": 0.01, "N12": -1.23, "C13": 0.32, "C17": 0.25, "N21": -1.31, "C22": 0.86, "C23": 0.01, "N27": -1.22, "C28": 0.32, "C32": 0.35, "N36": -1.19, "C37": 1.0, "C38": -0.0, "N42": -1.19, "C43": 0.36}, "work_function_eV": {"clean": 2.94, "with_it": 2.24}, "d_band_centre_of_the_bonded_atoms_when_clean_eV": 1.38, "largest_move_of_a_slab_atom_Å": 0.23, "wavenumbers_cm-1": "911i 20 47 49 52 59 67 75 78 87 96 99 111 119 132 141 144 154 159 162 171 183 185 200 229 231 247 251 260 269 286 295 301 308 321 328 335 338 358 363 383 390 398 460 514 524 528 538 545 566 568 572 760 782 783 802 931 940 943 946 976 993 1001 1019 1044 1050 1060 1070 1076 1084 1089 1108 1108 1115 1127 1133 1136 1164 1180 1183 1191 1314 1330 1331 1338 1349 1367 1374 1376 1391 1393 1397 1400 1402 1414 1415 1417 1422 1427 1428 1436 1439 1443 1444 1446 1449 1452 1454 1458 1464 1478 1530 2807 2846 2851 2869 2882 2886 2890 2890 2927 2941 2943 2945 2949 2949 2953 2958 2962 2970 2986 2990 2992 3007 3044 3049 3068 3090", "structure_Å": "Sc1 0.00 0.00 2.39; C2 -3.43 -0.25 3.01; H3 -3.58 -1.21 2.51; H4 -4.40 0.29 2.99; H5 -3.17 -0.45 4.07; N6 -2.37 0.48 2.31; C7 -1.97 1.67 2.80; C8 -2.68 2.37 3.92; H9 -3.65 1.90 4.16; H10 -2.86 3.42 3.65; H11 -2.06 2.36 4.83; N12 -0.85 2.19 2.27; C13 -0.33 3.41 2.88; H14 -1.02 4.26 2.74; H15 -0.13 3.28 3.96; H16 0.62 3.69 2.40; C17 -1.21 -3.20 2.60; H18 -0.93 -4.12 3.14; H19 -2.18 -2.79 2.89; H20 -1.94 -4.03 1.28; N21 -0.22 -2.24 2.37; C22 1.07 -2.35 2.75; C23 1.53 -3.44 3.65; H24 2.47 -3.19 4.17; H25 0.76 -3.68 4.40; H26 1.72 -4.36 3.06; N27 1.90 -1.38 2.24; C28 3.17 -1.18 2.93; H29 3.70 -0.32 2.47; H30 3.85 -2.05 2.83; H31 3.04 -0.94 4.00; C32 2.59 2.01 3.77; H33 2.91 2.23 2.74; H34 2.40 2.99 4.27; H35 3.46 1.55 4.29; N36 1.43 1.16 3.73; C37 0.88 0.66 4.83; C38 1.44 0.89 6.21; H39 2.02 1.82 6.27; H40 0.64 0.91 6.97; H41 2.12 0.06 6.49; N42 -0.21 -0.09 4.61; C43 -0.80 -0.87 5.67; H44 -0.06 -1.43 6.26; H45 -1.39 -0.25 6.38; H46 -1.49 -1.60 5.23; Si(s) -0.29 -0.22 -0.47; Sc(s) 2.33 -0.81 0.13; Sc(s) -0.04 2.45 0.10; Sc(s) -2.91 0.32 0.10; Sc(s) -0.70 -2.95 0.21; Sc(s) -3.50 -5.01 0.03"}}, "notes": ["Whatever has over nine atoms other than H is in a wider cell than the rest. Each energy is taken against its own cell's clean slab."], "run_times": ["a search for a fragment's poses with the learned potential PET-MAD (134 atoms): 4,236 s on 16 vCPUs (AMD EPYC).", "a search for a step's saddles with the learned potential PET-MAD (134 atoms): 1,609 s on 16 vCPUs (Intel Xeon).", "rev-vdW-DF2 search for a saddle and its ends in our DFT code, with the learned potential PET-MAD choosing the steps (134 atoms): 1,655 s on 16 vCPUs (Intel Xeon).", "rev-vdW-DF2 relaxation of a slab in our DFT code (88 atoms): 95 s on 16 vCPUs (Intel Xeon).", "rev-vdW-DF2 single point on a slab in our DFT code, with a search for lower electronic states, 3 runs (88 to 134 atoms): 34 to 332 s each on 16 vCPUs (AMD EPYC).", "r²SCAN+rVV10 single point on a slab in our DFT code, with a search for lower electronic states, 2 runs (88 to 134 atoms): 173 to 215 s each on 16 vCPUs (Intel Xeon).", "optB88-vdW single point on a slab in our DFT code, with a search for lower electronic states, 2 runs (88 to 134 atoms): 42 to 49 s each on 16 vCPUs (AMD EPYC).", "RPBE single point on a slab in our DFT code, with a search for lower electronic states, 2 runs (88 to 134 atoms): 48 to 51 s each on 16 vCPUs (Intel Xeon).", "searches for saddles and their ends with a learned potential, and not DFT (134 atoms): 25 s on one shared H100.", "rev-vdW-DF2 force constants of an adsorbate by finite differences in our DFT code, 8 runs (134 atoms): 550 to 1,755 s each on 16 vCPUs (AMD EPYC, Intel Xeon)."]}